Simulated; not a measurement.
{"formula": "AsTe", "space_group": "C2", "property": "band gap", "method": {"name": "HSE06, without phonons or spin–orbit coupling, but for the values that name the coupling", "program": "dft", "known_error": "In our tests on 150 semiconductors to which it gave 1 to 4 eV, HSE06 missed the measured gap by 0.3 eV on average, and was up to about 1 eV too narrow in ionic ones."}, "notes": ["HSE06's band edges were sought on its k-mesh, at points where the ground state's bands lie at or near their edges, and where its own levels pointed to a narrower gap. So a place that symmetry doesn't fix is usually taken from those bands, and is only rough.", "The change that spin–orbit coupling makes to the gap is from HSE06 made self-consistent with it.", "In our tests on 16 gaps under 4 eV, HSE06 with the coupling was 0.2 eV narrower than measured on average, and it can be 1 eV narrower in an ionic crystal.", "Coordinates of k are in the reciprocal axes of the conventional cell."], "caution": "The crystal's structure or ground state is in some doubt; see the notes after the results.", "values": {"band_gap_eV": 1.11, "gap_type": "indirect", "valence_top_at": "zone-boundary point k = (1, 0, −0.5)", "conduction_bottom_at": "near k = (0.25, 0.01, 0.34)", "least_direct_gap_eV": 1.41, "least_direct_gap_at": "near k = (0.27, 0.02, 0.31)", "band_gap_with_spin_orbit_eV": 1.04, "least_direct_gap_with_spin_orbit_eV": 1.26}, "structure": {"cell": {"a": 7.685, "b": 5.753, "c": 5.791, "beta": 90.57}, "sites": [["As", "4c", 0.1308, 0, 0.3764], ["Te", "4c", 0.1741, 0.4404, 0.2533]], "relaxed_in": "r²SCAN+rVV10", "starting_structure": "a calculated one from the Alexandria database"}, "ground_state": {"method": "r²SCAN+rVV10", "program": "dft", "energy_above_hull_meV_per_atom": 98, "band_gap_eV": 0.69, "band_gap_with_spin_orbit_eV": 0.64, "magnetic_order": "none"}, "notes_on_the_results": {"notes": ["The remaining notes are on the crystal's structure and ground state.", "The crystal's relaxation began in space group P1 with 4 atoms in the primitive cell, and ended within 0.03 Å of the higher symmetry of space group C2.", "Another structure of this formula, one built by analogy with a form of SbTe, in space group P-3m1, lies 61 meV per atom below the crystal."]}, "run_times": {"this_property": ["HSE06 single point with band energies (4 atoms, 160 k-points, bands at 15 k-points): 28 s on 16 vCPUs (AMD EPYC).", "HSE06 single point with band energies (4 atoms, 32 k-points, bands at 5 k-points): 15 s on 16 vCPUs (Intel Xeon).", "HSE06+SOC single point with band energies (4 atoms, 32 k-points, bands at 5 k-points): 58 s on 16 vCPUs (Intel Xeon).", "Together these used 27 vCPU-minutes."]}}